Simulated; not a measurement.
{"material": "amorphous SiO₂/largely crystalline HfO₂ with an oxide layer of 75% Ti and 25% V", "family": "dipole layers between amorphous silica and largely crystalline hafnia", "design": {"dopant": "V", "codopant": "Ti", "share": 75}, "added_cations_1e14_per_cm2": {"Ti": 5.44, "V": 1.81}, "method": "Learned potentials made this structure. NEP89 quenched the two films, and PET-MAD relaxed them, and then, with every mass set to 25 u, melted the middle of the stack at 5000 K, held it at 3200 K for 4.5 ps, cooled it to 1400 K in 9 ps and then to 100 K, and relaxed it. r²SCAN at 500 eV (PAW, Γ point, dipole correction) then relaxed it for up to 12 steps, towards 0.12 eV/Å. Atoms tagged 0 stayed where the potentials put them, and those tagged 2 moved as one body. The undoped stacks' and crystalline oxides' values were calculated beforehand in the DFT code, with the same PAW files. A threshold shift is the vacuum step of a blank, which is the same stack with a layer of HfO₂, less this stack's.", "check_against_measurements": "This method missed its check: for six elements, differences between mean shifts were 0.32 V off, where 0.25 was allowed and predicting no change gives 0.44. That supports a large change's direction, and not its size. The other quantities are unchecked. Measured with Ti alone, in other stacks: about +0.25 V for 1 nm of its oxide (Maeng et al., Applied Physics Letters 96, 082905, 2010). No measured shift was compared for V.", "limits": "There is no silicon channel, gate metal or fixed charge, and the layer was put at the interface by hand. The potentials have no explicit long-range electrostatics. PET-MAD's energies favour large dipoles more than r²SCAN's do, so it probably exaggerates differences between layers. The slab's free faces can set its gap. The melt's height is fixed by an assumed volume for each oxide, which the added thickness mostly repeats.", "note": "This is one small glass. Its step scatters from glass to glass by 0.6 to 1.2 V, depending on the layer, so only the mean of many is a prediction. A state's shares are as the DFT code divides it among the atoms, and another division would give other shares.", "zero_of_the_shifts": "The blank only adds HfO₂ to HfO₂, which should shift nothing, yet its vacuum step lies 0.26 ± 0.05 V from that of the stack with no layer, for an unknown cause. So the zero of these shifts is unsure by about that much, and those from the blank were mostly more negative than the measured ones. This layer's mean shift is negative from the blank and positive from the stack with no layer, so the calculation doesn't show which way it moves a threshold.", "threshold_shift_of_all_cells_V": {"mean": -0.18, "standard_error": 0.066, "cells": 126, "mean_from_the_stack_with_no_layer": 0.095}, "r2SCAN": {"vacuum_step_hafnia_less_silica_eV": -2.099, "slab_gap_eV": 2.366, "highest_filled_state_shares": {"Si": 0.03, "O": 0.95, "Hf": 0.0, "Ti": 0.02, "V": 0.0}, "lowest_empty_state_shares": {"Si": 0.0, "O": 0.24, "Hf": 0.01, "Ti": 0.15, "V": 0.6}, "threshold_shift_V": 1.138, "largest_force_left_eV_per_angstrom": 0.081, "dopants": {"Ti": {"effective_coordination_number": 4.54, "oxygen_bond_angstrom": 1.893, "share_of_its_oxygens_on_Si": 0.22, "share_of_its_oxygens_on_Hf": 0.67}, "V": {"effective_coordination_number": 3.74, "oxygen_bond_angstrom": 1.705, "share_of_its_oxygens_on_Si": 0.29, "share_of_its_oxygens_on_Hf": 0.14}}, "Si_O_Si_bridges": 43, "oxygens_on_one_Si": 10, "O_O_bonds": 0}, "structure_from_the_learned_potentials": {"cell_angstrom": [10.5, 10.5, 29.0], "elements": "Si O Si O O Si Si O Si O O O O Si O Si O O O O Si O Si O O Si Si Si O O O O Si O O Si O O O Si O O O Si O Si O O O O O O O Si Si O O O O O O O Si Si Si O Si O O Si O O Hf Hf Hf Hf Hf O O O Hf Hf O Hf Hf O O O O O O Hf O O O O O O Hf Hf O Hf O O O O O O Hf O O O Hf O Hf O Hf Hf O O O O O Hf O Hf O O O O O Hf Hf O Hf Hf O O O O O O O O Ti O O O O O O O O O O Ti Ti O V O O O Ti V O O Ti O Ti", "tags": "1111001010010000000001011110000101010010101000101011001100011111111100112221222221112211211212121111121211121212221211212212121212211221211121221111111111111111111111111", "positions_angstrom": [[7.92, 5.212, 8.676], [4.223, 4.218, 11.67], [0.95, 1.524, 11.299], [7.583, 2.864, 11.965], [0.617, 8.298, 5.694], [5.634, 7.336, 8.375], [4.368, 1.784, 13.889], [6.863, 6.361, 8.825], [8.548, 1.626, 11.647], [8.092, 10.269, 7.771], [0.619, 5.64, 5.83], [4.995, 7.921, 9.734], [3.835, 1.949, 5.204], [0.667, 4.243, 6.66], [4.625, 6.351, 7.549], [8.202, 0.136, 6.176], [4.425, 3.103, 7.446], [7.179, 9.641, 5.364], [0.771, 4.534, 8.259], [8.822, 2.155, 8.405], [4.677, 1.736, 8.284], [8.139, 4.557, 10.119], [8.435, 2.931, 7.038], [2.859, 9.383, 9.415], [6.611, 5.271, 12.261], [1.102, 7.247, 11.142], [3.769, 2.736, 11.221], [1.352, 7.004, 6.29], [7.817, 1.752, 6.053], [5.42, 7.312, 5.203], [9.778, 3.491, 6.338], [0.562, 8.618, 10.371], [3.579, 0.453, 5.847], [9.242, 1.169, 19.439], [2.006, 3.444, 6.228], [3.703, 8.51, 10.501], [9.753, 10.49, 5.696], [1.272, 7.04, 7.924], [4.104, 9.38, 11.827], [5.799, 8.831, 5.769], [4.464, 1.711, 12.293], [2.869, 7.014, 5.742], [2.148, 2.568, 11.394], [7.788, 0.97, 8.819], [6.238, 1.427, 8.608], [0.658, 9.84, 6.192], [9.248, 6.035, 8.198], [2.009, 0.063, 5.637], [4.589, 7.184, 13.076], [0.725, 9.852, 7.801], [8.041, 0.687, 10.402], [8.718, 0.754, 13.036], [3.978, 0.544, 7.425], [3.627, 3.347, 6.05], [2.307, 3.898, 14.469], [1.023, 0.673, 9.939], [5.976, 8.555, 7.362], [4.214, 4.76, 5.451], [7.401, 4.099, 7.561], [5.91, 5.776, 14.811], [0.731, 6.735, 12.639], [4.062, 2.105, 9.745], [10.491, 5.435, 13.317], [0.282, 5.987, 8.705], [7.875, 4.458, 11.726], [2.712, 7.313, 11.003], [1.267, 9.705, 9.342], [1.033, 4.176, 13.495], [4.566, 9.791, 5.286], [4.319, 6.324, 5.946], [10.011, 2.25, 11.322], [0.441, 6.059, 10.276], [6.818, 4.374, 22.265], [9.406, 2.621, 23.364], [4.155, 9.624, 23.357], [2.803, 4.371, 17.86], [9.408, 9.621, 23.361], [8.259, 0.875, 23.79], [5.409, 6.122, 21.781], [2.687, 6.123, 21.976], [1.572, 4.374, 22.268], [5.042, 6.047, 19.675], [4.019, 4.178, 19.568], [0.137, 2.774, 19.579], [9.405, 6.12, 23.363], [5.449, 4.377, 23.74], [9.398, 7.882, 19.768], [9.04, 6.076, 17.973], [0.199, 7.876, 23.73], [3.487, 4.93, 14.196], [6.497, 4.502, 20.14], [1.572, 7.874, 22.26], [4.931, 8.45, 15.595], [8.257, 4.374, 23.792], [2.43, 8.862, 14.152], [0.198, 4.37, 23.738], [6.564, 1.074, 16.455], [8.844, 9.641, 18.075], [10.292, 4.961, 16.587], [4.867, 10.342, 16.506], [1.313, 4.416, 20.138], [6.821, 7.869, 22.262], [3.732, 9.456, 18.202], [2.685, 2.626, 21.98], [3.836, 0.782, 20.114], [4.5, 3.948, 16.901], [9.239, 4.38, 19.979], [0.16, 2.616, 21.782], [5.083, 2.449, 19.661], [7.939, 6.12, 21.97], [1.319, 9.75, 18.433], [5.406, 2.632, 21.781], [6.822, 0.874, 22.262], [2.684, 9.625, 21.969], [10.262, 9.826, 19.63], [5.448, 0.876, 23.729], [7.548, 0.712, 18.256], [5.104, 9.51, 19.756], [8.259, 7.867, 23.79], [6.576, 7.903, 20.063], [7.934, 2.626, 21.975], [3.008, 7.878, 23.787], [1.21, 0.949, 20.157], [4.155, 2.626, 23.366], [1.436, 7.639, 19.999], [1.569, 0.874, 22.262], [6.347, 6.167, 18.09], [3.008, 0.872, 23.788], [1.868, 8.018, 16.683], [0.157, 9.625, 21.776], [5.449, 7.874, 23.733], [7.852, 7.856, 18.336], [7.786, 4.434, 18.504], [3.008, 4.377, 23.797], [4.157, 6.124, 23.366], [10.451, 6.057, 19.689], [5.408, 9.62, 21.774], [6.272, 9.54, 18.034], [1.063, 5.699, 17.946], [0.112, 9.927, 15.219], [0.164, 6.119, 21.783], [6.493, 0.73, 20.049], [0.199, 0.869, 23.736], [7.931, 9.621, 21.98], [2.594, 7.918, 18.579], [10.039, 5.787, 14.841], [1.676, 4.134, 16.012], [1.879, 2.495, 18.317], [6.701, 2.664, 18.394], [5.507, 2.735, 14.555], [3.572, 6.33, 18.124], [2.686, 0.094, 16.27], [2.895, 2.372, 14.349], [9.723, 8.829, 12.865], [4.348, 1.43, 17.866], [4.953, 5.371, 13.097], [6.003, 3.052, 16.299], [0.902, 0.47, 12.582], [1.717, 9.34, 15.647], [9.677, 3.4, 17.726], [7.512, 7.671, 16.344], [3.995, 7.822, 20.023], [2.583, 0.737, 18.652], [10.086, 10.22, 13.484], [9.231, 4.942, 12.46], [4.62, 0.24, 14.436], [4.187, 8.825, 13.582], [7.422, 4.12, 16.466], [5.945, 6.879, 16.121]]}, "structure_after_r2SCAN": {"cell_angstrom": [10.5, 10.5, 29.0], "elements": "Si O Si O O Si Si O Si O O O O Si O Si O O O O Si O Si O O Si Si Si O O O O Si O O Si O O O Si O O O Si O Si O O O O O O O Si Si O O O O O O O Si Si Si O Si O O Si O O Hf Hf Hf Hf Hf O O O Hf Hf O Hf Hf O O O O O O Hf O O O O O O Hf Hf O Hf O O O O O O Hf O O O Hf O Hf O Hf Hf O O O O O Hf O Hf O O O O O Hf Hf O Hf Hf O O O O O O O O Ti O O O O O O O O O O Ti Ti O V O O O Ti V O O Ti O Ti", "tags": "1111001010010000000001011110000101010010101000101011001100011111111100112221222221112211211212121111121211121212221211212212121212211221211121221111111111111111111111111", "positions_angstrom": [[7.927, 5.227, 8.637], [4.194, 4.196, 11.557], [0.911, 1.534, 11.266], [7.57, 2.901, 11.947], [0.617, 8.298, 5.694], [5.634, 7.336, 8.375], [4.311, 1.715, 13.769], [6.863, 6.361, 8.825], [8.523, 1.651, 11.636], [8.092, 10.269, 7.771], [0.619, 5.64, 5.83], [4.995, 7.918, 9.732], [3.835, 1.949, 5.204], [0.667, 4.243, 6.66], [4.625, 6.351, 7.549], [8.202, 0.136, 6.176], [4.425, 3.103, 7.446], [7.179, 9.641, 5.364], [0.771, 4.534, 8.259], [8.822, 2.155, 8.405], [4.677, 1.736, 8.284], [8.189, 4.547, 10.062], [8.435, 2.931, 7.038], [2.854, 9.395, 9.375], [6.577, 5.302, 12.101], [1.08, 7.278, 11.096], [3.722, 2.711, 11.15], [1.352, 7.004, 6.29], [7.817, 1.752, 6.053], [5.42, 7.312, 5.203], [9.778, 3.491, 6.338], [0.56, 8.665, 10.362], [3.579, 0.453, 5.847], [9.217, 1.01, 19.254], [2.006, 3.444, 6.228], [3.681, 8.505, 10.446], [9.753, 10.49, 5.696], [1.272, 7.04, 7.924], [4.084, 9.389, 11.761], [5.799, 8.831, 5.769], [4.443, 1.671, 12.182], [2.869, 7.014, 5.742], [2.112, 2.573, 11.386], [7.788, 0.97, 8.819], [6.238, 1.427, 8.608], [0.658, 9.84, 6.192], [9.246, 6.05, 8.142], [2.009, 0.063, 5.637], [4.559, 7.132, 12.936], [0.725, 9.852, 7.801], [8.026, 0.692, 10.408], [8.685, 0.779, 13.026], [3.978, 0.544, 7.425], [3.627, 3.347, 6.05], [2.282, 3.852, 14.32], [1.018, 0.71, 9.899], [5.976, 8.555, 7.362], [4.214, 4.76, 5.451], [7.401, 4.099, 7.561], [5.919, 5.636, 14.651], [0.721, 6.78, 12.6], [3.995, 2.066, 9.702], [10.479, 5.468, 13.233], [0.269, 5.989, 8.678], [7.87, 4.482, 11.647], [2.691, 7.31, 10.94], [1.266, 9.734, 9.321], [1.005, 4.191, 13.369], [4.566, 9.791, 5.286], [4.319, 6.324, 5.946], [9.982, 2.272, 11.297], [0.392, 6.096, 10.252], [6.775, 4.202, 22.062], [9.363, 2.448, 23.161], [4.112, 9.451, 23.153], [2.772, 4.222, 17.698], [9.365, 9.448, 23.158], [8.216, 0.702, 23.586], [5.366, 5.949, 21.578], [2.644, 5.951, 21.773], [1.529, 4.202, 22.064], [5.014, 5.891, 19.472], [3.991, 4.017, 19.398], [0.106, 2.604, 19.373], [9.362, 5.947, 23.16], [5.406, 4.204, 23.537], [9.367, 7.726, 19.581], [9.01, 5.918, 17.807], [0.156, 7.704, 23.527], [3.481, 4.869, 14.088], [6.467, 4.357, 19.935], [1.529, 7.702, 22.057], [4.94, 8.35, 15.425], [8.214, 4.202, 23.588], [2.406, 8.824, 14.036], [0.155, 4.197, 23.534], [6.561, 0.925, 16.269], [8.83, 9.486, 17.89], [10.268, 4.828, 16.425], [4.86, 10.216, 16.34], [1.287, 4.245, 19.931], [6.778, 7.696, 22.058], [3.717, 9.287, 18.012], [2.642, 2.454, 21.777], [3.794, 0.618, 19.918], [4.495, 3.785, 16.78], [9.211, 4.214, 19.799], [0.117, 2.444, 21.578], [5.05, 2.286, 19.457], [7.896, 5.947, 21.767], [1.294, 9.579, 18.249], [5.363, 2.46, 21.577], [6.779, 0.701, 22.059], [2.642, 9.452, 21.765], [10.234, 9.666, 19.435], [5.405, 0.703, 23.526], [7.535, 0.558, 18.066], [5.079, 9.352, 19.559], [8.216, 7.694, 23.586], [6.544, 7.733, 19.867], [7.891, 2.453, 21.772], [2.965, 7.705, 23.584], [1.174, 0.78, 19.955], [4.112, 2.453, 23.163], [1.404, 7.47, 19.811], [1.526, 0.701, 22.059], [6.316, 6.032, 17.885], [2.965, 0.7, 23.584], [1.871, 7.883, 16.513], [0.114, 9.452, 21.573], [5.406, 7.702, 23.53], [7.834, 7.708, 18.147], [7.766, 4.279, 18.326], [2.965, 4.205, 23.594], [4.114, 5.952, 23.163], [10.42, 5.901, 19.5], [5.365, 9.447, 21.57], [6.264, 9.386, 17.848], [1.034, 5.562, 17.777], [0.082, 9.863, 15.141], [0.121, 5.947, 21.58], [6.466, 0.565, 19.856], [0.156, 0.696, 23.532], [7.888, 9.449, 21.776], [2.575, 7.754, 18.393], [10.041, 5.796, 14.761], [1.649, 4.021, 15.861], [1.876, 2.326, 18.131], [6.697, 2.504, 18.225], [5.469, 2.641, 14.422], [3.545, 6.166, 17.945], [2.657, 0.005, 16.181], [2.845, 2.316, 14.207], [9.64, 8.834, 12.77], [4.372, 1.272, 17.696], [4.928, 5.327, 12.945], [5.999, 2.91, 16.15], [0.84, 0.454, 12.529], [1.688, 9.25, 15.532], [9.665, 3.239, 17.551], [7.518, 7.523, 16.151], [3.964, 7.666, 19.834], [2.552, 0.568, 18.446], [10.028, 10.201, 13.428], [9.188, 5.004, 12.414], [4.55, 0.174, 14.318], [4.174, 8.765, 13.467], [7.426, 3.973, 16.29], [5.94, 6.766, 15.933]]}, "run_times": ["melt and quench of 2 cells with the learned potential PET-MAD, 64 runs (169 atoms): 1,965 to 6,290 s each on 4 vCPUs (AMD EPYC, Intel Xeon).", "r²SCAN relaxation, 128 runs (169 atoms): 113 to 1,026 s each on 16 vCPUs (AMD EPYC, Intel Xeon).", "HSE06 single point, 4 runs (169 atoms): 698 to 1,092 s each on 16 vCPUs (AMD EPYC, Intel Xeon)."]}